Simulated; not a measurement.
{"fragment": "SiCH3", "formula": "SiCH3", "face": "NbSi₂(10-12)", "about": "Part of a network of reactions for the thermal atomic layer deposition of NbSi2 on itself. The slab was cut from the crystal at rev-vdW-DF2's lattice (a = 4.810, c = 6.607 Å), and is 7.6 Å thick, with its lowest 52% of atoms held and Si outermost. In rev-vdW-DF2 it had the lowest surface energy, by only 1 to 3%, of 24 endings of 6 low-index faces that aren't polar, each in its smallest cell, at chemical potentials midway between those of the film's equilibria with its two neighbouring solids. In rev-vdW-DF2's tests of this slab with Cl, CO and an adatom, a finer k-mesh than the energies' moved an energy of adsorption by up to 0.006 eV (0.5%), a wider cell (where the site was the same) by 0.01 eV (1.0%), and more held layers by 0.03 eV (2.5%), where the percentages are of those energies' mean size.", "method": "Plane-wave PAW DFT. rev-vdW-DF2 made the structures and vibrations, from starts that learned potentials proposed, and r²SCAN+rVV10, optB88-vdW and RPBE are single points on those structures. optB88-vdW is close kin to rev-vdW-DF2, so their agreement shows little, and RPBE has no dispersion, so it binds large fragments too weakly. A star marks what is adsorbed. Each fragment is alone in its cell on a clean face, where a film that grows is crowded and rough. Energies are electronic, with no zero-point energy unless they say so. The slab is Nb27Si60, with its lowest 45 atoms held, in a cell of 1.53 nm² by 25 Å, with a dipole correction. Its k-mesh is 2×2 shifted for structures and 3×3 shifted for energies, which are extrapolated from a Gaussian smearing of 0.2 eV. Each energy had a search for lower electronic states. rev-vdW-DF2's also tested for a magnet, and the other methods have spin only where it found one. Free molecules and solids were relaxed in rev-vdW-DF2 too, in cells and meshes of their own, and each method has one cutoff for them and the slab. Atoms count as bonded within 1.22 times the sum of their covalent radii plus 0.1 Å, and hollows of different stacking aren't told apart. Wavenumbers are with the slab held still, so by the reduced mass the stretch of a bond to one of its atoms is too low, by up to about half where that atom is much the lighter.", "search": "The learned potential PET-MAD relaxed 40 starts, which were made by docking it at random sites. It then tried 16 changes to the lowest. Another learned potential relaxed 96 more starts. DFT relaxed 4 of the proposed structures.", "known_errors": ["Against 9 binding energies of H, O and small molecules on Ru, Rh and Ir, derived from measurements, the mean absolute error was 0.33 eV (29% of the mean size) in rev-vdW-DF2, 0.49 (43%) in r²SCAN+rVV10, 0.33 (29%) in optB88-vdW and 0.29 (25%) in RPBE. In rev-vdW-DF2, all of them were too strong. RPBE's error is mostly that of NH₃ and two alkanes, which it binds too weakly or not at all. In rev-vdW-DF2, 7 differences between them of over 0.2 eV (0.61 on average) were 25% off, and 100% had the right sign. So rev-vdW-DF2 missed our pass mark (0.2 eV and 25%, with differences under 50% off and 85% right in sign). Trends between faces are barely tested. No measured case had a halogen, a precursor or a large ligand, or was on Mo or a compound.", "A random 75 early fragments were searched again, about three times as hard and from another seed. In rev-vdW-DF2 that found a state over 0.1 eV lower (3% of a mean formation energy) in 6 of them, by at most 0.8 eV. The larger ones among them had had about 50 to 65 starts on PET-MAD, where later ones have 112."], "formation_energy_eV": {"reaction": "CH4(g) + SiH4(g) → SiCH3* + 2.5 H2(g)", "rev-vdW-DF2": -0.65, "r²SCAN+rVV10": -0.62, "optB88-vdW": -0.49, "RPBE": -0.13, "range": "0.52 eV, 110% of their mean size (0.16 eV without RPBE)", "signs": "agree"}, "in_rev-vdW-DF2": {"bonded": "Si to 2 Nb and 2 Si", "bonds_to_the_slab_Å": {"Si5–Si(s)": [2.42, 2.44], "Si5–Nb(s)": [2.7, 2.71]}, "own_bonds_Å": {"C1–H2": 1.1, "C1–H3": 1.1, "C1–H4": 1.1, "C1–Si5": 1.89}, "bader_charge_e": -0.08, "bader_charges_e": {"C1": -0.71, "H2": 0.03, "H3": 0.03, "H4": 0.03, "Si5": 0.54}, "work_function_eV": {"clean": 4.98, "with_it": 4.73}, "d_band_centre_of_the_bonded_atoms_when_clean_eV": 0.6, "largest_move_of_a_slab_atom_Å": 0.14, "wavenumbers_cm-1": "71 96 115 181 225 243 679 743 746 1217 1392 1394 2940 3022 3024", "poses_and_their_eV_above_it_on_the_structures_mesh": [["Si to 2 Nb and 2 Si", 0.0], ["Si to 2 Nb and 2 Si", 0.06], ["Si to 1 Nb and 3 Si", 0.25]], "structure_Å": "C1 0.00 0.00 2.32; H2 0.62 0.74 2.85; H3 0.25 -1.00 2.70; H4 -1.06 0.20 2.53; Si5 0.33 0.07 0.46; Nb(s) -1.39 -0.47 -1.55; Nb(s) 1.60 -1.63 -1.20; Si(s) -0.51 2.06 -0.63; Si(s) 2.47 0.83 -0.41"}, "run_times": ["a search for a fragment's poses with the learned potential PET-MAD (92 atoms): 267 s on 16 vCPUs (Intel Xeon).", "relaxations with a learned potential, and not DFT (92 atoms): 13 s on one shared H100.", "rev-vdW-DF2 relaxation of a slab, 5 runs (87 to 92 atoms): 33 to 528 s each on 16 vCPUs (AMD EPYC, Intel Xeon).", "rev-vdW-DF2 single point on a slab, with a search for lower electronic states, 3 runs (87 to 92 atoms): 16 to 201 s each on 16 vCPUs (AMD EPYC).", "r²SCAN+rVV10 single point on a slab, with a search for lower electronic states, 2 runs (87 to 92 atoms): 89 to 229 s each on 16 vCPUs (AMD EPYC, Intel Xeon).", "optB88-vdW single point on a slab, with a search for lower electronic states, 2 runs (87 to 92 atoms): 48 to 82 s each on 16 vCPUs (AMD EPYC).", "RPBE single point on a slab, with a search for lower electronic states, 2 runs (87 to 92 atoms): 24 to 97 s each on 16 vCPUs (AMD EPYC, Intel Xeon).", "rev-vdW-DF2 force constants of an adsorbate by finite differences in the DFT code (92 atoms): 617 s on 16 vCPUs (AMD EPYC)."]}